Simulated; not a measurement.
{"formula": "GeO2", "crystal": "rutile GeO2", "space_group": "P4_2/mnm", "property": "how much a point defect lowers the lattice thermal conductivity", "of": {"defect": "As on Ge's site", "site": "2a (0, 0, 0)", "charge": 1, "unpaired_electrons": 0, "guest's_distance_from_that_site_in_r²SCAN_Å": 0.0, "masses_amu": {"As": 74.9, "Ge": 72.6}, "1e20_per_cm3_as_percent_of_the_atoms": 0.094}, "series": ["Defects on Ge's site in rutile GeO2, at a charge of +1, as scatterers of heat", "As on Ge's site in rutile GeO2, at each charge, as a scatterer of heat", "As on Ge's site in different crystals, at a charge of +1, as a scatterer of heat"], "method": {"programs": "VASP 6.6.1 for the forces, phono3py 4.13 for three-phonon scattering and the Boltzmann equation, FourPhonon 1.3 for four-phonon scattering, and our own scripts for the sum over the three lowest branches, isotope scattering (by Tamura's formula), relaxations, force constants and T-matrix", "steps": ["The defect's spin and starting structure were taken from a separate search of ours in VASP, among several structures.", "It was relaxed in r²SCAN in supercells of 72 and 192 sites, and from r²SCAN's structure in HSE06 and in PBEsol in 72, each at that method's own lattice constants, in a uniform background charge. Its distances and stretching constants are given for the large supercell in r²SCAN, and for the small one in the other two.", "In each of those, force constants were calculated for the guest and its first neighbours, and for any far-moved or spin-bearing atoms and their neighbours, by moves of ±0.02 Å, with symmetry used for equivalent atoms. In r²SCAN's small supercell that was done for the nearest 9 atoms, out to about the second neighbours, and every method takes the outer ones' part from there. HSE06 and PBEsol take the change from the small supercell to the large one from r²SCAN. Further out, to about 8 Å, the change in the force constants comes from the defect's strain and the pure crystal's third-order constants.", "Each phonon's rate of scattering is the T-matrix's, which holds to all orders for one defect in an endless crystal (after Mingo and others, 2010). It's averaged over the defect's orientations, multiplied by the concentration, and added to the phonon's other rates. A rate that is given for a frequency is a weighted mean over the phonons within about 12% of it, each scaled to it as the fourth power (or within about 20% and as the square, for the pure crystal's). So near a sharp resonance it can be far from the rate at that very frequency. Mass and bonds interfere, so their separate parts don't add up to the whole. A resonance here is a frequency at which one scattering channel's phase shift rises through an odd multiple of π/2, where that channel scatters as strongly as it can. It may be sharp or very broad, and is counted only if the shift goes on by at least 0.1π before it falls back. The shifts are found with the crystal's spectrum smoothed over about 0.2% of its highest frequency, so a resonance that needs a sharper feature of that spectrum, such as a flat band's edge, isn't counted. In 200 tests on coarser grids of frequencies and wavevectors, 96% gave the same result within 3%. In the others the lowest resonance moved by up to 60%, or was found on only one grid.", "The pure crystal was relaxed in each method, at 0 K and with no thermal expansion. HSE06's was relaxed in r²SCAN with the hybrid's change in the forces and stress added, as found in a supercell of 72 atoms.", "Its harmonic force constants come from moving each atom by ±0.02 Å, in r²SCAN in a supercell of 192 atoms. HSE06's and PBEsol's are those, plus the method's own difference from r²SCAN in 72 atoms. Each supercell has one k-point, away from Γ, and a cutoff of 420 eV. The host's Ge has its d shell in the PAW core. The dipoles' long-range part has VASP's Born charges in PBEsol, and the electronic permittivity in r²SCAN from our DFT code. It's multiplied by 1.07 in HSE06 and 0.89 in PBEsol, as fitted to their distant force constants.", "Its third- and fourth-order constants were fitted to the forces in small, randomly shaken supercells, in r²SCAN and in PBEsol. HSE06 has no fit of its own. It takes r²SCAN's, with the third order multiplied by 0.98, the ratio of the two methods' cubic forces in one shaken supercell.", "The conductivity is the lattice's alone, with three-phonon, four-phonon and natural isotope scattering, and is a mean over directions unless one is named. Relaxation times were summed over a mesh of 5,625 wavevectors, except in the three lowest branches, which our own script summed over 6,000 distinct ones that crowd towards Γ. There the three- and four-phonon rates are interpolated, with the three-phonon ones near Γ calculated on meshes two and four times as fine. For longer waves than were calculated, both are taken to fall as the square of the frequency. What the full solution of the Boltzmann equation adds to the relaxation times' result was taken from a mesh of 1,053 wavevectors, and the tunnelling between branches was added."], "known_error": "This method missed our pass mark against measurements at 300 K. For 11 impurities that give few free carriers, r²SCAN's added thermal resistivity is typically off by a factor of 1.6, either way, where the mark was 1.5. The worst three are off by 2.5 to 3, and the conductivity itself typically by 22%. Of 21 pairs of their samples that differ clearly, 15 are in the right order. A twelfth impurity gave no result. No oxide is in that check. It's much worse for dopants that give free carriers. For five in Si, 3C-SiC and GaN, the measured added resistivity is typically four times r²SCAN's, and can be far more, probably because the carriers' own scattering is left out. So these values aren't those of a crystal with that many free carriers. The change in the force constants is cut off beyond the nearest atoms, in every method alike. Against r²SCAN's own forces for a frozen sound wave, on ten dopants, that put the bonds' part of the scattering off by about 10% in the middle of the acoustic band, and by a typical factor of 1.5 (2.7 at worst) at the lowest frequencies tested, either way. Against published calculations of 12 defects, r²SCAN's added resistivity is within 40% for nine. For three shallow dopants it's about two to four times smaller than theirs, which we haven't explained."}, "results": {"r²SCAN": {"mean_conductivity_at_300_K_without_free_carriers_W_per_m_K": {"pure": 53.2, "1e17 per cm³": 53.2, "1e18 per cm³": 53.2, "1e19 per cm³": 53.0, "1e20 per cm³": 51.2, "1e21 per cm³": 40.7}, "defects_per_cm3_that_lower_it_by": {"a tenth": 3e+20, "half": "over 1e21"}, "with_1e20_defects_per_cm3": {"fall_at_300_K_percent": 3.8, "added_thermal_resistivity_at_300_K_m_K_per_kW": 0.74, "conductivity_at_300_K_with_part_of_the_scattering_W_per_m_K": {"the change of mass alone": 53.2, "the change of the bonds alone": 51.2}, "other_conductivities_W_per_m_K": {"across c, at 300 K": {"pure": 44.8, "with_defects": 43.1}, "along c, at 300 K": {"pure": 69.9, "with_defects": 67.4}, "at 200 K": {"pure": 94.8, "with_defects": 88.7}, "at 400 K": {"pure": 36.8, "with_defects": 35.9}, "at 600 K": {"pure": 22.9, "with_defects": 22.5}, "with boundaries that limit free paths to 20 nm, at 300 K": {"pure": 15.3, "with_defects": 14.9}, "with boundaries that limit free paths to 100 nm, at 300 K": {"pure": 28.5, "with_defects": 27.2}, "with boundaries that limit free paths to 1000 nm, at 300 K": {"pure": 43.2, "with_defects": 41.4}}, "below_which_half_of_the_heat_is_carried_by_relaxation_times_at_300_K": {"frequency_THz": {"pure": 4.1}, "free_path_nm": {"pure": 68}}, "mean_scattering_rates_of_phonons_at_300_K_per_ns": {"1.5 THz": {"by_the_defects": 0.036, "by_their_mass_alone": 0.00016, "by_their_bonds_alone": 0.037, "in_the_pure_crystal": 12}, "2 THz": {"by_the_defects": 0.12, "by_their_mass_alone": 0.00053, "by_their_bonds_alone": 0.12, "in_the_pure_crystal": 22}, "3 THz": {"by_the_defects": 0.76, "by_their_mass_alone": 0.0033, "by_their_bonds_alone": 0.77, "in_the_pure_crystal": 47}, "4 THz": {"by_the_defects": 3.4, "by_their_mass_alone": 0.018, "by_their_bonds_alone": 3.4, "in_the_pure_crystal": 77}, "6 THz": {"by_the_defects": 18, "by_their_mass_alone": 0.17, "by_their_bonds_alone": 18, "in_the_pure_crystal": 200}, "8 THz": {"by_the_defects": 23, "by_their_mass_alone": 0.12, "by_their_bonds_alone": 23, "in_the_pure_crystal": 260}}}, "lowest_resonance": "none up to 12 THz, below which over 90% of the pure crystal's heat is carried", "the_guest's_neighbours": [{"to": "4 O", "distance_Å": 1.84, "stretching_constant_eV_per_Å2": 8.5}, {"to": "2 O", "distance_Å": 1.86, "stretching_constant_eV_per_Å2": 5.3}], "Ge's_neighbours_in_the_pure_crystal": [{"to": "4 O", "distance_Å": 1.89, "stretching_constant_eV_per_Å2": 8.7}, {"to": "2 O", "distance_Å": 1.91, "stretching_constant_eV_per_Å2": 6.1}], "principal_stiffnesses_against_moving_that_atom_alone_eV_per_Å2": {"As": [28.0, 31.5, 44.4], "Ge in the pure crystal": [23.8, 25.5, 39.6]}}, "HSE06": {"mean_conductivity_at_300_K_without_free_carriers_W_per_m_K": {"pure": 51.7, "1e17 per cm³": 51.7, "1e18 per cm³": 51.6, "1e19 per cm³": 51.5, "1e20 per cm³": 49.7, "1e21 per cm³": 39.8}, "defects_per_cm3_that_lower_it_by": {"a tenth": 3.1e+20, "half": "over 1e21"}, "with_1e20_defects_per_cm3": {"fall_at_300_K_percent": 3.7, "added_thermal_resistivity_at_300_K_m_K_per_kW": 0.74, "conductivity_at_300_K_with_part_of_the_scattering_W_per_m_K": {"the change of mass alone": 51.6, "the change of the bonds alone": 49.7}, "other_conductivities_W_per_m_K": {"across c, at 300 K": {"pure": 43.1, "with_defects": 41.5}, "along c, at 300 K": {"pure": 68.7, "with_defects": 66.2}, "at 200 K": {"pure": 91.6, "with_defects": 85.8}, "at 400 K": {"pure": 35.8, "with_defects": 34.9}, "at 600 K": {"pure": 22.4, "with_defects": 22.1}, "with boundaries that limit free paths to 20 nm, at 300 K": {"pure": 15.3, "with_defects": 14.8}, "with boundaries that limit free paths to 100 nm, at 300 K": {"pure": 27.9, "with_defects": 26.7}, "with boundaries that limit free paths to 1000 nm, at 300 K": {"pure": 42.1, "with_defects": 40.3}}, "below_which_half_of_the_heat_is_carried_by_relaxation_times_at_300_K": {"frequency_THz": {"pure": 4.1}, "free_path_nm": {"pure": 66}}, "mean_scattering_rates_of_phonons_at_300_K_per_ns": {"1.5 THz": {"by_the_defects": 0.036, "by_their_mass_alone": 0.00016, "by_their_bonds_alone": 0.037, "in_the_pure_crystal": 13}, "2 THz": {"by_the_defects": 0.12, "by_their_mass_alone": 0.00053, "by_their_bonds_alone": 0.12, "in_the_pure_crystal": 22}, "3 THz": {"by_the_defects": 0.79, "by_their_mass_alone": 0.0034, "by_their_bonds_alone": 0.81, "in_the_pure_crystal": 49}, "4 THz": {"by_the_defects": 3.6, "by_their_mass_alone": 0.019, "by_their_bonds_alone": 3.6, "in_the_pure_crystal": 82}, "6 THz": {"by_the_defects": 19, "by_their_mass_alone": 0.17, "by_their_bonds_alone": 19, "in_the_pure_crystal": 220}, "8 THz": {"by_the_defects": 25, "by_their_mass_alone": 0.12, "by_their_bonds_alone": 26, "in_the_pure_crystal": 270}}}, "lowest_resonance": "none up to 12 THz, below which over 90% of the pure crystal's heat is carried", "the_guest's_neighbours": [{"to": "4 O", "distance_Å": 1.83, "stretching_constant_eV_per_Å2": 9.1}, {"to": "2 O", "distance_Å": 1.86, "stretching_constant_eV_per_Å2": 5.3}], "Ge's_neighbours_in_the_pure_crystal": [{"to": "4 O", "distance_Å": 1.88, "stretching_constant_eV_per_Å2": 8.5}, {"to": "2 O", "distance_Å": 1.91, "stretching_constant_eV_per_Å2": 5.4}], "principal_stiffnesses_against_moving_that_atom_alone_eV_per_Å2": {"As": [29.2, 33.3, 46.8], "Ge in the pure crystal": [23.2, 25.6, 39.7]}}, "PBEsol": {"mean_conductivity_at_300_K_without_free_carriers_W_per_m_K": {"pure": 44.9, "1e17 per cm³": 44.9, "1e18 per cm³": 44.8, "1e19 per cm³": 44.7, "1e20 per cm³": 43.3, "1e21 per cm³": 34.7}, "defects_per_cm3_that_lower_it_by": {"a tenth": 3.2e+20, "half": "over 1e21"}, "with_1e20_defects_per_cm3": {"fall_at_300_K_percent": 3.6, "added_thermal_resistivity_at_300_K_m_K_per_kW": 0.82, "conductivity_at_300_K_with_part_of_the_scattering_W_per_m_K": {"the change of mass alone": 44.8, "the change of the bonds alone": 43.3}, "other_conductivities_W_per_m_K": {"across c, at 300 K": {"pure": 37.7, "with_defects": 36.3}, "along c, at 300 K": {"pure": 59.1, "with_defects": 57.1}, "at 200 K": {"pure": 78.8, "with_defects": 74.0}, "at 400 K": {"pure": 31.2, "with_defects": 30.5}, "at 600 K": {"pure": 19.5, "with_defects": 19.2}, "with boundaries that limit free paths to 20 nm, at 300 K": {"pure": 13.9, "with_defects": 13.5}, "with boundaries that limit free paths to 100 nm, at 300 K": {"pure": 25.1, "with_defects": 24.2}, "with boundaries that limit free paths to 1000 nm, at 300 K": {"pure": 37.1, "with_defects": 35.6}}, "below_which_half_of_the_heat_is_carried_by_relaxation_times_at_300_K": {"frequency_THz": {"pure": 4.0}, "free_path_nm": {"pure": 59}}, "mean_scattering_rates_of_phonons_at_300_K_per_ns": {"1.5 THz": {"by_the_defects": 0.044, "by_their_mass_alone": 0.0002, "by_their_bonds_alone": 0.044, "in_the_pure_crystal": 17}, "2 THz": {"by_the_defects": 0.15, "by_their_mass_alone": 0.00066, "by_their_bonds_alone": 0.15, "in_the_pure_crystal": 29}, "3 THz": {"by_the_defects": 0.94, "by_their_mass_alone": 0.0044, "by_their_bonds_alone": 0.96, "in_the_pure_crystal": 55}, "4 THz": {"by_the_defects": 4.6, "by_their_mass_alone": 0.026, "by_their_bonds_alone": 4.7, "in_the_pure_crystal": 94}, "6 THz": {"by_the_defects": 20, "by_their_mass_alone": 0.12, "by_their_bonds_alone": 20, "in_the_pure_crystal": 220}, "8 THz": {"by_the_defects": 18, "by_their_mass_alone": 0.069, "by_their_bonds_alone": 18, "in_the_pure_crystal": 240}}}, "lowest_resonance": "none up to 11 THz, below which over 90% of the pure crystal's heat is carried", "the_guest's_neighbours": [{"to": "4 O", "distance_Å": 1.85, "stretching_constant_eV_per_Å2": 8.0}, {"to": "2 O", "distance_Å": 1.88, "stretching_constant_eV_per_Å2": 4.9}], "Ge's_neighbours_in_the_pure_crystal": [{"to": "4 O", "distance_Å": 1.9, "stretching_constant_eV_per_Å2": 8.0}, {"to": "2 O", "distance_Å": 1.93, "stretching_constant_eV_per_Å2": 5.4}], "principal_stiffnesses_against_moving_that_atom_alone_eV_per_Å2": {"As": [26.0, 29.0, 41.1], "Ge in the pure crystal": [21.4, 23.1, 36.2]}}}, "agreement": "At 300 K, 1e20 of these defects per cm³ lower the mean conductivity by 3.8% in r²SCAN, 3.7% in HSE06 and 3.6% in PBEsol. So the methods agree closely on the added resistivity, whose largest value is 1.11 times the smallest. Beside that of the Ge that it replaces, the guest's mean stiffness is 17% higher in r²SCAN, 24% higher in HSE06 and 19% higher in PBEsol. In every method the change of the bonds alone scatters more than that of mass. None of them has a resonance in the range that was searched.", "structure": {"host": {"cell_in_Å": {"r²SCAN": {"a": 4.421, "c": 2.888}, "HSE06": {"a": 4.417, "c": 2.879}, "PBEsol": {"a": 4.449, "c": 2.909}}, "sites_in_r²SCAN": [["Ge", "2a", 0.0, 0.0, 0.0], ["O", "4f", 0.3057, 0.3057, 0.0]], "starting_structure": "a measured one from the Crystallography Open Database"}, "the_guest's_place_in_r²SCAN_as_fractions_of_the_cell": [0.0, 0.0, 0.0], "nearby_atoms_in_r²SCAN_in_Å_from_the_guest_with_x_along_a_and_y_in_the_plane_of_a_and_b": [["As", 0.0, 0.0, 0.0], ["O", 0.84, -0.84, 1.4], ["O", -0.84, 0.84, 1.4], ["O", 0.84, -0.84, -1.4], ["O", -0.84, 0.84, -1.4], ["O", 1.32, 1.32, 0.0], ["O", -1.32, -1.32, 0.0], ["Ge", 0.0, 0.0, 2.9], ["Ge", 0.0, 0.0, -2.9]]}, "notes": {"on all the methods": ["These values are for this defect alone, spread at random, with no clusters or precipitates. The higher concentrations may be far more than the crystal can dissolve.", "A charged defect comes with free carriers or with other defects that balance its charge, and their own scattering is left out, as is any heat that carriers conduct. For a shallow dopant, the free carriers can scatter more than the dopant does.", "The charge's pull on the ions is included only within the supercell. In 16 tests in r²SCAN, carrying it on to 11 Å by Coulomb's law typically raised the added resistivity by about 10% (from −4 to +21%), so it's probably a little low here, unless other charges screen that pull. The rates at the lowest frequencies typically rose by half, and at most nearly threefold, while some others fell. In 56 more tests it moved the lowest resonance by over 10% in about a tenth, and at most by a factor of two.", "Spin–orbit coupling is left out.", "In r²SCAN, the added resistivity at 1e20 per cm³ changes by 1.3% without the finest mesh of wavevectors, by relaxation times, and by 19% if the second neighbours' own force constants come from the strain alone. So the change in the bonds reaches far, and some of it probably lies beyond the atoms that were moved.", "The pure crystal's own force constants and scattering rates were calculated once beforehand, in 280 core-hours, which the runs below leave out.", "VASP prints its BRMIX warning once in a charged cell's first, rough run, since that starts from neutral atoms' density. That one is harmless."]}, "run_times": ["r²SCAN relaxation in VASP (72 atoms): 192 s on 16 vCPUs (AMD EPYC).", "r²SCAN force constants in VASP (72 atoms): 1,065 s on 16 vCPUs (AMD EPYC).", "the change in the force constants, and the supercell's stability, 4 runs: 2 to 3 s each on 4 vCPUs (AMD EPYC, Intel Xeon).", "r²SCAN relaxation in VASP (192 atoms): 736 s on 32 vCPUs (AMD EPYC).", "r²SCAN force constants in VASP, 3 runs (192 atoms): 1,910 to 1,988 s each on 32 vCPUs (AMD EPYC).", "the T-matrix, and the Boltzmann equation in phono3py, 3 runs: 192 to 350 s each on 16 vCPUs (AMD EPYC, Intel Xeon).", "the scattering's phase shifts, for any resonances, 3 runs: 76 to 96 s each on 16 vCPUs (AMD EPYC).", "HSE06 relaxation in VASP (72 atoms): 557 s on 16 vCPUs (AMD EPYC).", "HSE06 force constants in VASP (72 atoms): 2,786 s on 16 vCPUs (AMD EPYC).", "PBEsol relaxation in VASP (72 atoms): 47 s on 16 vCPUs (AMD EPYC).", "PBEsol force constants in VASP (72 atoms): 303 s on 16 vCPUs (AMD EPYC)."]}